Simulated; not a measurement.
{"formula": "ReTeSCl4", "space_group": "I-4", "property": "spin–orbit splittings at the band edges", "method": {"name": "r²SCAN with spin–orbit coupling", "program": "dft", "known_error": "In our tests on 11 semiconductors with no atom heavier than tellurium, r²SCAN's split-off energies were typically 5% under the measured ones (in Carrier and Wei, arXiv:cond-mat/0403409), while its gaps are usually too narrow, and its spin splittings have had only one test against measurement (Sakano et al., arXiv:1205.3005)."}, "notes": ["The bands, and so the gap, were made self-consistent with spin–orbit coupling, with no atom moved.", "Coordinates of k are in the reciprocal axes of the conventional cell.", "The remaining notes are on the crystal's structure and ground state.", "In a crystal of molecules, the gap in r²SCAN+rVV10 was typically 35 to 45% narrower than by G₀W₀ in our tests.", "With spin–orbit coupling a gap in r²SCAN+rVV10 is usually too narrow, so it needn't be nearer the real one than the gap without."], "structure": {"cell": {"a": 10.836, "c": 13}, "sites": [["Re", "8g", 0.0246, 0.1218, 0.0752], ["Te", "8g", 0.1892, 0.3006, 0.133], ["S", "8g", 0.0341, 0.1691, 0.9025], ["Cl", "8g", 0.0469, 0.1461, 0.2623], ["Cl", "8g", 0.0719, 0.6741, 0.0906], ["Cl", "8g", 0.1098, 0.7681, 0.5182], ["Cl", "8g", 0.13, 0.3073, 0.6796]], "relaxed_in": "r²SCAN+rVV10", "starting_structure": "a calculated one from the Materials Project"}, "values": {"r²SCAN_gap_without_the_coupling_eV": 2.64, "r²SCAN_gap_with_the_coupling_eV": 2.39, "valence_top_at": "near k = (0.17, 0, 0)", "conduction_bottom_at": "near k = (0.17, 0, 0)", "valence_spin_splitting_meV": 15, "valence_spin_splitting_coefficient_α_eV_Å": 0.08, "conduction_spin_splitting_meV": 8, "conduction_spin_splitting_coefficient_α_eV_Å": "under 0.05"}, "ground_state": {"method": "r²SCAN+rVV10", "program": "dft", "energy_above_hull_meV_per_atom": 0, "magnetic_order": "none"}, "notes_on_the_results": {"notes": ["Without the coupling, the valence edge at Γ has three levels within 211 meV. With it, the second pair of levels there lies 223 meV lower than the first, and the third 368 meV lower. The closest fit to one threefold level has a split-off energy of 255 meV, with the reverse of the coupling's sign in p orbitals. That doesn't count as a value, since without the coupling another level lies only 117 meV beyond them, and may be among those pairs.", "Without the coupling, the conduction edge isn't a threefold level that lies clear of the other bands, so it gets no split-off energy.", "Spins at the valence edge: the band's two branches lie 15 meV apart. The edge lies 0.097 Å⁻¹ from Γ, where time reversal makes them meet, and 2.5 meV higher than the band there. Near Γ they part by 2αk, with a linear coefficient α of 0.08 eV Å across [0 0 1] and next to nothing along it. The spins turn the opposite way to k as k goes round the point, in Dresselhaus's pattern. Their component along any one axis makes up at most 50% of their squared length, with each direction of k weighted by its splitting squared. Rashba's pattern makes up 0% of the spins' squared length, with the same weights.", "Spins at the conduction edge: the band's two branches lie 7.6 meV apart. The edge lies 0.097 Å⁻¹ from Γ, where time reversal makes them meet, and under 1 meV lower than the band there. Near Γ they have no splitting that is linear in k, or one with a coefficient under 0.05 eV Å. The fit gives about 0.038, which is too small to be resolved here."]}, "run_times": {"this_property": ["r²SCAN single point (28 atoms, 16 k-points): 35 s on 4 vCPUs (Intel Xeon).", "r²SCAN single point (28 atoms, 4×4×4 k-mesh): 19 s on 16 vCPUs (Intel Xeon).", "r²SCAN single point with band energies (28 atoms, 16 k-points, bands at 14 k-points): 25 s on 16 vCPUs (Intel Xeon).", "r²SCAN single point with band energies (28 atoms, 16 k-points, bands at 3 k-points): 40 s on 4 vCPUs (Intel Xeon).", "r²SCAN+SOC single point with band energies (28 atoms, 16 k-points, with a search for the band edges over many further k-points): 2.9 min on 16 vCPUs (Intel Xeon).", "Together these used 63 vCPU-minutes."]}}